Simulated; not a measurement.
{"formula": "TlCr2SnO8", "space_group": "C2/m", "property": "magnetic ordering temperature, exchange couplings and magnons", "method": {"name": "r²SCAN linear response, with a classical Monte Carlo", "program": "The DFT code and UppASD 6.0.2"}, "notes": ["These values belong to the calculated collinear order, which may well not be the real one, and another order would have others.", "The spins are turned slightly, with all the electrons free to relax, and the energy is mapped on E = −Σ J e·e over pairs of unit vectors, so a positive J favours parallel spins.", "The response leaves out the U with which the crystal was relaxed.", "The Curie–Weiss temperature is much rougher than an ordering temperature, and can have the wrong sign where couplings compete.", "A coupling's neighbours are the number of such pairs that an atom of its first site has, on average.", "The values leave out spin–orbit coupling.", "The remaining notes are on the crystal's structure and ground state.", "r²SCAN+U can choose the wrong magnetic order, or give one to a crystal that really has none."], "caution": "Some of these results are doubtful; see the notes after them.", "values": {"curie_temperature_K": 70, "mean_field_temperature_K": 133, "curie_weiss_temperature_K": 133, "model_keeps_the_order": true, "magnon_bandwidth_meV": 232, "spin_wave_stiffness_meV_Å2": 244, "exchange_stiffness_pJ_per_m": 0.51, "mean_spins_with_what_they_induce_μB": {"Cr": 0.5}, "chief_couplings": [{"pair": "Cr–Cr", "distance_Å": 4.07, "neighbours": 1, "J_meV": 14.9}, {"pair": "Cr–Cr", "distance_Å": 4.73, "neighbours": 2, "J_meV": 6.1}, {"pair": "Cr–Cr", "distance_Å": 5.16, "neighbours": 4, "J_meV": 1.2}, {"pair": "Cr–Cr", "distance_Å": 5.63, "neighbours": 2, "J_meV": 2.9}, {"pair": "Cr–Cr", "distance_Å": 6.95, "neighbours": 2, "J_meV": -0.8}, {"pair": "Cr–Cr", "distance_Å": 7.45, "neighbours": 2, "J_meV": 0.46}]}, "structure": {"cell": {"a": 8.661, "b": 5.626, "c": 7.966, "beta": 96.22}, "sites": [["Tl", "2a", 0, 0, 0], ["Cr", "4i", 0.3814, 0, 0.7073], ["Sn", "2c", 0, 0, 0.5], ["O", "4i", 0.236, 0, 0.5498], ["O", "4i", 0.3164, 0, 0.8873], ["O", "8j", 0.0112, 0.2513, 0.3136]], "relaxed_in": "r²SCAN+U (U = 1 eV on Cr)", "starting_structure": "a calculated one from the Alexandria database"}, "ground_state": {"method": "r²SCAN+U", "program": "dft", "energy_above_hull_meV_per_atom": 91, "magnetic_order": "ferromagnetic", "kind_of_order_is_decided_in_this_method": false}, "notes_on_the_results": {"notes": ["An oxide or a halide without a gap is often a false metal, whose couplings can be far from the real crystal's.", "In this calculation it is a metal.", "All of one atom's couplings add up to: Cr +34.3 meV. The model fades them out between 12 and 24 Å, and each sum is of the faded ones, though the chief couplings are given whole.", "In the model this order is stable against every small turn, so no spiral, canting or other order lies lower.", "Moments this small change their size as they turn, which the model leaves out, so the temperatures may be wrong by a factor of two or more.", "The magnons are from linear spin-wave theory without anisotropy. Their stiffness is the geometric mean of three principal values that run from 160 to 370 meV Å². The higher magnons would be broadened by the electrons' spin flips. The model holds these small moments at a fixed size, so its magnons may be far off.", "The response is on a k-mesh of 500 points, with a smearing of 0.1 eV.", "A metal's distant couplings converge slowly. In our test on 142 metals of up to 16 atoms, by the force theorem, a k-mesh 1.5 times as fine, with the couplings faded out by 36 Å, changed the mean-field temperature by a median 1%. It changed those stiffnesses and magnon speeds that we would give as values by a median 3%, and one in ten by over 14%, and it reversed the order's stability against small turns in 9 of the metals.", "The remaining notes are on the crystal's structure and ground state.", "The magnetic order is undecided, since the lowest states are too close to rank with confidence.", "The ground state's Fermi level lies about 0.5 eV above a gap of about 1.8 eV, with 1 electron between them for every 12 atoms.", "The crystal comes out as a metal with its U, which suits insulators: a U favours moments, and an order of charges or orbitals that would open a gap can be missed."]}, "run_times": {"this_property": ["r²SCAN single point (12 atoms, 96 k-points, spin-polarised, light settings): 52 s on 4 vCPUs (Intel Xeon).", "r²SCAN single point with exchange couplings (12 atoms, 500 k-points, spin-polarised): 3.3 min on 8 vCPUs (Intel Xeon).", "UppASD, classical Heisenberg Monte Carlo temperature scan with the model's ground state and spin waves (2 spins and 598 couplings per cell, supercells of some thousands of spins): 2.1 min on 2 vCPUs (AMD EPYC).", "Together these used 34 vCPU-minutes."]}}